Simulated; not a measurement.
{"what": "the P 2p and C 1s XPS lines at a defect", "defect": "a dangling bond on Si, backed by three C", "passivant": "P in place of the Si", "place": "0.8 Å into the 4H-SiC from interface 1, the Si face, (0001), of 4H-SiC under SiO₂", "stack": "SiO₂ on the polar faces of 4H-SiC", "series": ["XPS lines: one dangling bond's passivants (at H183, a dangling bond on Si, backed by three C) in a stack of SiO₂ on the polar faces of 4H-SiC, by the passivant"], "model": "The clean cell has 282 atoms and is 11.1 × 11.1 Å in the plane. It repeats 15 Å of 4H-SiC and 11 Å of amorphous SiO₂, with no vacuum. In the plane the 4H-SiC has r²SCAN's lattice constant (a = 3.078 Å). The film is one small, fully bonded network of about 2.2 g/cm³, which stands in for the glass. Interface 1 has 11 Si–O bonds to the film, with one C adatom on three Si. Interface 2 has eight C–Si and three C–O bonds to the film. The cell is one of 48 networks that were annealed by switching bonds under a model of springs, with eight H atoms on chosen sorts of site. The learned potential PET-MAD relaxed the lowest, and r²SCAN chose among eight for a low energy, a clean gap, a small field in the channel and a usual density. The cell was aged until 47 anneals and pushes with PET-MAD proposed nothing that r²SCAN put 0.01 eV lower. r²SCAN then relaxed its atoms and its period. A real interface has many local structures, and this is only one.", "method": "XPS binding energies by ΔSCF in VASP 6.6.1, with plane waves to 420 eV and PAW potentials, in the screened hybrid HSE06, the meta-GGA r²SCAN and the GGA PBEsol, each self-consistent. A binding energy is the total energy with one core electron taken from one atom, less the ground state's, with the atoms held. The valence electrons relax about the hole. The hole is spherical and has no spin, and the other core electrons are frozen, so there are no multiplets, spin–orbit splittings, satellites or widths. The structures were relaxed beforehand in our DFT code's HSE06. The runs have the one k-point (¼, ¼, ¼). The electron leaves the cell, and the hole's periodic images are removed by this study's own solution of Komsa and Pasquarello's model, with the layers' calculated optical permittivities. That leaves a lone hole at its nearest interface, with the thick layer on each side going on for ever, and with any layer of under 8.5 Å between them as it is. No layer has free carriers. The defect has the lowest form that a search found near its site, from starts that were built by rule or proposed by learned potentials. It's named as it was built, and its bonds show what it became. Only a few of the added and near atoms have a hole. Most near ones were picked for a bond to an added atom or for the largest change of their potential in our DFT code, so they aren't typical. Each charge has the spin that a search for lower electronic states found in our DFT code, and keeps it with the hole. Of the charges that stayed at the defect, those given are up to three that HSE06 has lowest as the Fermi level crosses the gap of 4H-SiC, with the one at its top, and the neutral one of a bare O vacancy. None under −4 was tried, and those over +4 only for some impurities and added protons. The defect's own images are removed by that model too, with static permittivities, and its cell is lined up with the clean stack at the far atoms. The PAW files are C, H, O, P_GW and Si_GW. VASP's warning from BRMIX comes once, as a charged cell's run starts from neutral atoms' densities, and is harmless there. Where mixing didn't settle, a run went on by direct minimisation, and any error from FEXCP is that first try's.", "known_errors": "Against measurements, this study's HSE06 values (r²SCAN's at metals) were off on average by 0.32 eV (28.4%) in 55 shifts of atoms at interfaces or defects (with the right sign in 50 of the 51 of 0.3 eV or more), 0.33 eV (12.1%) in 16 shifts between layers (with the right sign in 16 of the 16 of 0.3 eV or more) and 0.42 eV (42% of a typical shift of 1 eV) in 38 lines counted from another element's or from a metal's Fermi level. Our marks are 25% with nine right signs in ten for each of the first two groups, and 0.5 eV for the third. By those, the first misses. Without GeO₂'s values, whose miss led us to change Ge's PAW file, the first group was 0.29 eV (26.6%) off, and the first misses. 49 more measured values have no calculated one. A measured peak's assignment to a bonding is itself often inferred, and some were measured on another shell, as Ga's and Ge's 3d. As a test of the frozen core, HSE06's shifts between gas molecules were set against all-electron ΔSCF in PySCF: P 2p was, on average over 2 shifts, 0.44 eV (8%) too large; C 1s was, on average over 6 shifts, 0.09 eV (2%) off, mostly too large. In r²SCAN, a cell of twice the area moved six shifts in three clean stacks by up to 0.04 eV (4% of a shift of 1 eV), and a 4 × 4 mesh of k-points by up to 0.01. A shift between two layers includes this model's interface dipole. Its error can only be judged from the band offsets, which have the functional's own error too. In our DFT code's HSE06 its barrier for holes from 4H-SiC into amorphous SiO₂, at its (0001) face, is 0.64 eV (23%) under the median of 4 laboratories' measurements, which span 1.1 eV. Over this study's defects the size checks average 0.02, 0.03 and 0.07 eV at charges 0, ±1 and ±2 (about 9, 3 and 6% of the initial-state changes), though far-reaching forms have none. At ±3 and ±4, where few have one, the correction for the defect's images averages 0.4 eV (25%). No higher charge has one, so those are the least sure. ", "notes": ["An unpaired electron splits the lines of the atoms that it lies on, and the values are of the mean.", "No value is given where it wasn't run, as r²SCAN's hole had drawn electrons into an empty level. That is so in HSE06 for P283 in charge +1.", "No value is given where the hole pulls an empty level under the filled ones, and draws electrons into it, which sudden photoemission need not do. That is so in r²SCAN and PBEsol for P283 in charge +1, C153 in charge +1 and C156 in charge +1."], "conventions": "A shift is positive where the binding energy is higher, and counts from a layer's mean line in the clean stack: C 1s from that of the 4H-SiC. A mean line is that of the layer's regular inner atoms, with their mean initial state and the mean screening of up to three of them. A shift's initial-state part is that of the core's Kohn–Sham level in the ground state, and its final-state part is the rest, which comes from how the hole is screened. Each binding energy is calculated as a difference from the same line in a gas, and put on an absolute scale by the measured P 2p₃/₂ at 136.87 eV in PH₃ (as given in Perry, J. Am. Chem. Soc., 97, 4899, 1975, on an old scale that is probably about 0.2 eV low) and C 1s at 290.91 eV in CH₄ (as given in Huang, J. Chem. Theory Comput., 20, 7990, 2024). A shift uses no measured value. The valence edge of 4H-SiC is its bulk's, at the layer's middle in the clean stack, in each functional's own bands, and a crystal's includes spin–orbit coupling. Its distance from this cell's last filled level is our DFT code's, with r²SCAN's for PBEsol. A measurement from the Fermi level is higher by that level's height over the edge. An IAO charge is an atom's charge in our DFT code's intrinsic atomic orbitals, in HSE06, without the hole. Atoms keep their numbers in the clean stack. A depth counts from the plane that divides two layers, which an interface's own atoms can lie on either side of. Interface 1 is the Si face, (0001), of 4H-SiC under SiO₂. Interface 2 is the C face, (000-1), of 4H-SiC under SiO₂. Added atoms follow the last. A change is an atom's binding energy with the defect, less its own in the clean stack. Places in Å count from the defect's centre, with z across the layers.", "mean_lines_of_the_clean_stack": [{"line": "C 1s", "layer": "4H-SiC", "inner_atoms": 60, "of_which_a_hole_counts_in_the_mean": 1, "shift_eV": "the zero", "C 1s binding energy from the valence edge of 4H-SiC, eV": {"HSE06": 281.51, "r²SCAN": 281.81, "PBEsol": 282.26}, "standard_deviation_of_their_initial_state_shifts_in_PBEsol_eV": 0.1, "slope_of_the_layer's_initial_state_shifts_along_z_in_PBEsol_eV_per_nm": -0.16, "part of the line that is screening by the other layers, in the continuum model, eV": 0.04}], "the_same_atoms_in_the_clean_stack": [{"atom": "C153", "place": "1.4 Å into the 4H-SiC from interface 1", "bonds_angstrom": {"Si179": 1.85, "Si171": 1.886, "Si138": 1.899, "Si178": 1.925}, "iao_charge": -1.05, "C 1s shift, eV": {"HSE06": 0.09, "r²SCAN": 0.09, "PBEsol": 0.08}, "parts_of_PBEsol's_shift_eV": {"initial_state": 0.0, "final_state": 0.08}}, {"atom": "C156", "place": "1.4 Å into the 4H-SiC from interface 1", "bonds_angstrom": {"Si172": 1.87, "Si141": 1.873, "Si174": 1.881, "Si171": 1.883}, "iao_charge": -1.09, "C 1s shift, eV": {"HSE06": -0.05, "r²SCAN": -0.04, "PBEsol": -0.05}, "parts_of_PBEsol's_shift_eV": {"initial_state": -0.21, "final_state": 0.16}}], "with_the_defect": [{"charge": "+1", "net_spin_moment_mu_B": 1, "hirshfeld_spins_in_dft's_HSE06": {"P283": 0.51}, "Fermi levels at which our DFT code's HSE06 has it lowest of the charges that stayed at the defect, in eV over the valence edge of 4H-SiC where that layer comes nearest, in a gap of 3.13 eV": [0.0, 0.84], "place": "0.9 Å into the 4H-SiC from interface 1", "new_bonds_angstrom": {"C153–P283": 1.82, "C155–P283": 1.81, "C156–P283": 1.8}, "atoms_with_a_hole": [{"atom": "P283", "which": "added", "place": "0.9 Å into the 4H-SiC from interface 1", "bonds_angstrom": {"C156": 1.804, "C155": 1.813, "C153": 1.816}, "bond_angles_degrees": [112, 114, 114], "iao_charge": 0.97}, {"atom": "C153", "which": "bonded to the added P", "place": "1.3 Å into the 4H-SiC from interface 1", "bonds_angstrom": {"P283": 1.816, "Si179": 1.886, "Si138": 1.971, "Si178": 1.976}, "iao_charge": -0.96, "C 1s shift, eV": {"HSE06": 1.56}, "change_eV": {"HSE06": 1.47}}, {"atom": "C156", "which": "bonded to the added P", "place": "1.4 Å into the 4H-SiC from interface 1", "bonds_angstrom": {"P283": 1.804, "Si172": 1.913, "Si174": 1.923, "Si141": 1.923}, "iao_charge": -1.0, "C 1s shift, eV": {"HSE06": 1.34}, "change_eV": {"HSE06": 1.39}}], "near_atoms_angstrom": {"P283": [0.0, 0.0, 0.0], "C156": [0.41, 1.68, -0.5], "C155": [1.3, -1.18, -0.46], "C153": [-1.68, -0.51, -0.47], "Si140": [1.3, -1.22, -2.4], "Si168": [0.76, -2.88, 0.23], "Si141": [0.44, 1.73, -2.43], "Si138": [-1.7, -0.49, -2.44], "Si174": [2.12, 2.17, 0.23], "Si179": [-2.95, 0.78, 0.06], "Si172": [-0.86, 2.99, 0.08], "O226": [0.48, -2.58, 1.83], "O264": [0.85, -0.26, 3.07], "Si173": [3.12, -0.74, 0.11], "O241": [1.85, 1.93, 1.84], "Si178": [-2.35, -2.29, 0.06], "C123": [-0.41, -1.72, -2.99]}, "PBEsol's initial-state changes of the near atoms' lines, with no hole, eV": {"C156 1s": 1.45, "C155 1s": 1.34, "C153 1s": 1.54, "Si140 2p": 0.56, "Si168 2p": 0.54, "Si141 2p": 0.62, "Si138 2p": 0.66, "Si174 2p": 0.57, "Si179 2p": 0.61, "Si172 2p": 0.59, "O226 1s": 0.44, "O264 1s": 0.55, "Si173 2p": 0.56, "O241 1s": 0.43, "Si178 2p": 0.63, "C123 1s": 0.47}}, {"charge": "0", "net_spin_moment_mu_B": 0, "Fermi levels at which our DFT code's HSE06 has it lowest of the charges that stayed at the defect, in eV over the valence edge of 4H-SiC where that layer comes nearest, in a gap of 3.13 eV": [0.85, 3.13], "place": "0.6 Å into the 4H-SiC from interface 1", "new_bonds_angstrom": {"C153–P283": 1.89, "C155–P283": 1.9, "C156–P283": 1.89}, "atoms_with_a_hole": [{"atom": "P283", "which": "added", "place": "0.6 Å into the 4H-SiC from interface 1", "bonds_angstrom": {"C156": 1.886, "C153": 1.894, "C155": 1.905}, "bond_angles_degrees": [105, 107, 107], "iao_charge": 0.55, "P 2p₃/₂ binding energy from the valence edge of 4H-SiC, eV": {"HSE06": 128.49, "r²SCAN": 128.82, "PBEsol": 129.08}}, {"atom": "C153", "which": "bonded to the added P", "place": "1.4 Å into the 4H-SiC from interface 1", "bonds_angstrom": {"Si179": 1.865, "P283": 1.894, "Si138": 1.909, "Si178": 1.951}, "iao_charge": -0.95, "C 1s shift, eV": {"HSE06": 0.5, "r²SCAN": 0.5, "PBEsol": 0.48}, "parts_of_PBEsol's_shift_eV": {"initial_state": 0.53, "final_state": -0.05}, "change_eV": {"HSE06": 0.42, "r²SCAN": 0.41, "PBEsol": 0.39}, "parts_of_PBEsol's_change_eV": {"initial_state": 0.53, "final_state": -0.14}}, {"atom": "C156", "which": "bonded to the added P", "place": "1.4 Å into the 4H-SiC from interface 1", "bonds_angstrom": {"Si141": 1.876, "P283": 1.886, "Si172": 1.889, "Si174": 1.897}, "iao_charge": -0.99, "C 1s shift, eV": {"HSE06": 0.32, "r²SCAN": 0.32, "PBEsol": 0.3}, "parts_of_PBEsol's_shift_eV": {"initial_state": 0.26, "final_state": 0.04}, "change_eV": {"HSE06": 0.37, "r²SCAN": 0.36, "PBEsol": 0.35}, "parts_of_PBEsol's_change_eV": {"initial_state": 0.47, "final_state": -0.12}}], "near_atoms_angstrom": {"P283": [0.0, 0.0, 0.0], "C156": [0.43, 1.68, -0.74], "C153": [-1.67, -0.52, -0.73], "C155": [1.31, -1.19, -0.7], "Si168": [0.8, -2.87, 0.0], "Si174": [2.11, 2.15, 0.0], "Si179": [-2.93, 0.75, -0.18], "Si172": [-0.82, 2.96, -0.15], "O226": [0.54, -2.6, 1.61], "O241": [1.89, 1.9, 1.61], "O264": [0.93, -0.3, 2.98], "Si140": [1.32, -1.22, -2.59], "Si141": [0.45, 1.72, -2.62], "Si138": [-1.68, -0.5, -2.64], "Si173": [3.1, -0.76, -0.12], "Si178": [-2.33, -2.27, -0.18], "O277": [-3.0, 0.88, 1.44]}, "PBEsol's initial-state changes of the near atoms' lines, with no hole, eV": {"C156 1s": 0.47, "C153 1s": 0.53, "C155 1s": 0.38, "Si168 2p": 0.0, "Si174 2p": 0.03, "Si179 2p": 0.07, "Si172 2p": 0.07, "O226 1s": -0.03, "O241 1s": -0.02, "O264 1s": -0.07, "Si140 2p": -0.08, "Si141 2p": -0.03, "Si138 2p": -0.01, "Si173 2p": 0.05, "Si178 2p": 0.09, "O277 1s": 0.02}}], "agreement_of_the_functionals_on_the_changes": {"margin": 0.1, "all methods": {"on_each_atom's_sign": {"agree": 2, "disagree": 0}, "on_each_pair's_order": {"agree": 0, "disagree": 0, "too_close_to_tell": 1}}, "r²SCAN against HSE06": {"on_each_atom's_sign": {"agree": 2, "disagree": 0}, "on_each_pair's_order": {"agree": 0, "disagree": 0, "too_close_to_tell": 1}, "mean_difference": -0.01, "mean_absolute_difference_as_percent_of_the_mean_size": 2.5, "mean_absolute_difference_in_changes_between_atoms_as_percent_of_their_mean_size": null}, "PBEsol against HSE06": {"on_each_atom's_sign": {"agree": 2, "disagree": 0}, "on_each_pair's_order": {"agree": 0, "disagree": 0, "too_close_to_tell": 1}, "mean_difference": -0.025, "mean_absolute_difference_as_percent_of_the_mean_size": 6.3, "mean_absolute_difference_in_changes_between_atoms_as_percent_of_their_mean_size": null}}, "median minutes for one hole on 32 CPUs, with each functional starting from the last one's orbitals": {"PBEsol": 2.9, "r²SCAN": 3.7, "HSE06": 17.8}, "run_times": ["single points of the ground state in VASP, in PBEsol, then r²SCAN, then HSE06, 3 runs (281 to 282 atoms): 1,246 to 4,391 s each on 32 vCPUs (AMD EPYC, Intel Xeon).", "single points with a core hole in VASP, in PBEsol, then r²SCAN, then HSE06, 8 runs (281 to 282 atoms): 1,084 to 6,498 s each on 32 vCPUs (AMD EPYC, Intel Xeon).", "single points with a core hole in VASP, in PBEsol, then r²SCAN (281 atoms): 1,262 s on 32 vCPUs (AMD EPYC)."]}